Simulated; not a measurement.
{"formula": "CsBa2YCl8", "space_group": "P2/m", "property": "orbital make-up of the electronic states", "method": {"name": "r²SCAN+rVV10, with Löwdin's projections of the states", "program": "our DFT code", "known_error": "In our tests on 61 crystals, our DFT code and VASP agreed within 0.05 eV on a centre and 1 point on a share nine times in ten, but another choice of orbitals often changes a share by 10 to 60% of itself, and typically moves a centre by 0.1 eV, or by 0.3 for an early metal's d and 0.7 for a metal's p."}, "notes": ["Our DFT code projects the states on free atoms' orbitals, made orthogonal by Löwdin's method, and our own script averages over energy, so counts and shares are approximate.", "A shell's centre is the mean energy of the middle 80% of its filled states, over all its element's atoms, and its marks are the means around their 10% and 90% points. Its count includes its share of the bonds, so a formally empty shell has one too.", "Energies are from the valence-band top, and states are counted down to −17 eV. A shell may have gaps between its marks, so its centre is a mean and needn't be a level. Weight in a distant band can pull a mark far out, and the centre too.", "The shares of the highest filled and the lowest empty state are means over any states that are degenerate with them. Those within 0.3 eV can differ, since a flatter band nearby can outweigh that state.", "The rest of the states lies in shells that aren't named, such as most elements' outer s, or in no orbital, as between the atoms. Most metals' empty p shells aren't projected on, so their neighbours' counts and shares take in part of that weight.", "The empty d shell of Ba is projected on for the shares, and not for the counts.", "The empty d shell of Cs isn't projected on, so the other atoms' shares take in part of that weight.", "The d shells of Ba and Y are wide enough to take in part of the neighbours' states, so their weight in the filled states can be too high.", "These states are calculated without spin–orbit coupling, which would split Ba 5p and Cs 5p.", "The remaining notes are on the crystal's structure and ground state.", "The gap of a halide in r²SCAN+rVV10 is typically 25 to 35% too narrow, by our tests."], "caution": "The crystal's structure or ground state is in some doubt; see the notes after the results.", "values": {"filled_shells": {"Cs 5p": {"electrons_per_atom": 6.0, "centre_eV": -5.83, "lower_mark_eV": -5.9, "upper_mark_eV": -5.2}, "Ba 5p": {"electrons_per_atom": 6.0, "centre_eV": -10.96, "lower_mark_eV": -11.4, "upper_mark_eV": -10.7}, "Y 4d": {"electrons_per_atom": 1.5, "centre_eV": null, "lower_mark_eV": null, "upper_mark_eV": -1.5}, "Cl 3p": {"electrons_per_atom": 5.7, "centre_eV": -1.49, "lower_mark_eV": -2.7, "upper_mark_eV": -0.6}}, "shares_within_0.3_eV_of_the_valence_band_top_percent": {"Cl 3p": 96, "Ba 5d": 1, "the rest": 2}, "shares_within_0.3_eV_of_the_conduction_band_bottom_percent": {"Y 4d": 82, "Cl 3p": 5, "Ba 5d": 3, "the rest": 9}, "shares_of_the_highest_filled_state_percent": {"Cl 3p": 97, "Ba 5d": 1, "the rest": 2}, "shares_of_the_lowest_empty_state_percent": {"Y 4d": 85, "Cl 3p": 3, "the rest": 12}}, "structure": {"cell": {"a": 7.115, "b": 9.95, "c": 5.541, "beta": 101.39}, "sites": [["Cs", "1a", 0, 0, 0], ["Ba", "2l", 0.5, 0.2516, 0.5], ["Y", "1b", 0, 0.5, 0], ["Cl", "2m", 0.2741, 0, 0.5669], ["Cl", "2n", 0.2214, 0.5, 0.4463], ["Cl", "4o", 0.2432, 0.2997, 0.9526]], "relaxed_in": "r²SCAN+rVV10", "starting_structure": "a calculated one from the Alexandria database"}, "ground_state": {"method": "r²SCAN+rVV10", "program": "our DFT code", "energy_above_hull_meV_per_atom": 90, "magnetic_order": "none"}, "notes_on_the_results": {"notes": ["Part of Y 4d lies far down, among the s bands, which pull its lower mark down to −13.9 eV, and can pull its centre too, which comes out at −3.92 eV, so neither is given as a value.", "The highest energy at which Cs 5p holds most of the states is −5.70 eV, and the next band begins 2.50 eV above that. The highest energy at which Ba 5p holds most of the states is −10.65 eV, and the next band begins 4.70 eV above that.", "The remaining notes are on the crystal's structure and ground state.", "The crystal's relaxation moved far from the starting structure."]}, "run_times": {"this_property": ["Our DFT code, r²SCAN+rVV10 single point with density of states, 2 runs (12 atoms, 60 k-points, 480-point k-mesh for the density of states): 56 s to 2.4 min each on 16 vCPUs (Intel Xeon).", "Of these, the runs added for the analysis of the shells (methods run: r²SCAN+rVV10) used 39 vCPU-minutes.", "Of these, the runs added for the analysis of the band edges (methods run: r²SCAN+rVV10) used 15 vCPU-minutes.", "A calculation may also rest on runs that weren't added for it."]}}